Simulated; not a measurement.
{"formula": "PdRhVS4", "space_group": "Imma", "property": "relaxed structure and formation energy", "method": {"name": "r²SCAN", "program": "dft", "known_error": "On magnetic metals in our tests, it missed measured formation enthalpies by 0.08 eV per atom and volumes by 2% on average. Its competing phases and elements may have used any of our builds. Put on one zero, their energies agreed within 0.13 meV per atom in nine of ten, but about one magnetic run in fifty ended in another state."}, "notes": ["A learned potential took the relaxation's first steps, and DFT finished it. No distortion of lower symmetry was looked for, except any that an order of spins or orbitals brings, so the crystal may be unstable against one.", "The hull is built from a list of measured and predicted phases of these elements, in the same method. Most of those were relaxed by a learned potential and then loosely by DFT, which in a few left the potential's cell as it was.", "In our tests the cohesive energies of 22 transition metals missed by 0.4 eV per atom on average, and a compound carries its elements' errors in proportion.", "The states at the Fermi level are averaged over about 0.1 eV.", "A label such as S1 counts that element's sites, in the structure's order.", "Our list of phases has no other structure of this formula, so none was compared.", "Without a U, r²SCAN can turn an insulating sulfide or selenide with moments into a metal, as r²SCAN did GaV₄S₈ in our tests, though most such metals had no gap in HSE06 either.", "r²SCAN can give a metal moments that are too large, or that the real one lacks, and can choose the wrong order."], "values": {"formation_energy_eV_per_atom": -0.711, "energy_above_hull_meV_per_atom": 87, "cohesive_energy_eV_per_atom": 4.43, "band_gap_eV": 0.0, "states_at_fermi_level_per_eV_per_atom": 0.69, "unenhanced_sommerfeld_coefficient_mJ_per_K2_per_mol_of_atoms": 1.63, "density_g_per_cm3": 5.26, "volume_Å3_per_atom": 17.51, "magnetic_order": "ferromagnetic", "kind_of_order_is_decided_in_this_method": true, "net_moment_μB_per_formula_unit": 1.57, "dimensions_of_bonding": 3, "is_polar": false, "nearest_neighbours_Å": {"Pd–S": 2.31, "Rh–S": 2.38, "V–S": 2.39}, "neighbours": {"Pd": "4 S (2 at 2.31 and 2 at 2.34 Å) [PdS₄ tetrahedron, angles 107 to 113°]", "Rh": "6 S (4 at 2.38 and 2 at 2.39 Å) [RhS₆ octahedron, angles 81 to 99°]", "V": "6 S (4 at 2.39 and 2 at 2.41 Å) [VS₆ octahedron, angles 85 to 95°]", "S1": "1 Pd at 2.34 Å, 2 V at 2.39 Å and 1 Rh at 2.39 Å", "S2": "1 Pd at 2.31 Å, 2 Rh at 2.38 Å and 1 V at 2.41 Å"}, "shortest_distances_of_other_pairs_Å": {"V–V": 3.41, "Rh–V": 3.51, "Rh–Rh": 3.62}, "lowest_mixture_of_other_formulas": [{"formula": "Rh2S3", "space_group": "Pbcn", "share_of_atoms": 0.357, "formation_energy_eV_per_atom": -0.626, "structure_is_from": "the Materials Project"}, {"formula": "PdS", "space_group": "P4_2/m", "share_of_atoms": 0.286, "formation_energy_eV_per_atom": -0.467, "structure_is_from": "the Materials Project"}, {"formula": "V5S8", "space_group": "C2/m", "share_of_atoms": 0.232, "formation_energy_eV_per_atom": -1.2, "structure_is_from": "the Materials Project"}, {"formula": "V3S4", "space_group": "C2/m", "share_of_atoms": 0.125, "formation_energy_eV_per_atom": -1.304, "structure_is_from": "the Materials Project"}], "energy_above_that_mixture_meV_per_atom": 87}, "structure": {"cell": {"a": 6.814, "b": 7.241, "c": 9.935}, "sites": [["Pd", "4e", 0, 0.25, 0.6303], ["Rh", "4a", 0, 0, 0], ["V", "4c", 0.25, 0.25, 0.25], ["S", "8h", 0, 0.0198, 0.24], ["S", "8i", 0.2272, 0.25, 0.0083]], "relaxed_in": "r²SCAN", "before_relaxation": {"source": "a calculated one from the Alexandria database", "space_group": "Imma", "cell": {"a": 6.77, "b": 7.303, "c": 10.001}, "sites": [["Pd", "4e", 0, 0.25, 0.6318], ["Rh", "4a", 0, 0, 0], ["V", "4c", 0.25, 0.25, 0.25], ["S", "8h", 0, 0.0202, 0.2401], ["S", "8i", 0.2291, 0.25, 0.0119]]}}, "notes_on_the_results": {"notes": ["Through its 4 S, Pd shares corners with 6 Rh and 6 V. Through its 6 S, Rh shares edges with 2 Rh and 4 V, and corners with 6 Pd. Through its 6 S, V shares edges with 4 Rh and 2 V, and corners with 6 Pd.", "The formation energy is relative to fcc Pd (ferromagnetic in r²SCAN, unlike the real metal; the moments lower that metal by about 10 meV per Pd atom), fcc Rh, bcc V and orthorhombic S₈."]}, "run_times": {"relaxation_and_ground_state": ["The learned potential PET-OMat, first guess at the structure, which DFT may not use (14 atoms): 8 s on 4 vCPUs (AMD EPYC).", "r²SCAN single point, 3 runs (14 atoms): from 15 s (5×5×5 k-mesh, light settings) to 30 s (5×5×5 k-mesh, spin-polarised, light settings) on 4 vCPUs (Intel Xeon), summing to 63 s.", "r²SCAN single point, 17 runs (spin-polarised): from 7 s (14 atoms, 144 k-points, light settings) to 1.9 min (56 atoms, 96 k-points) on 16 vCPUs (AMD EPYC), summing to 6.7 min.", "r²SCAN relaxation, 3 runs (spin-polarised): from 20 s (14 atoms, 192 k-points, 7 steps) to 4.1 min (56 atoms, 48 k-points, 9 steps) on 16 vCPUs (AMD EPYC), summing to 4.8 min.", "r²SCAN single point with band energies (14 atoms, 384 k-points, bands at 176 k-points, spin-polarised): 38 s on 16 vCPUs (AMD EPYC).", "Together these used 3.3 vCPU-hours."]}}